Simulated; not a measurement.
{"formula": "Ca2EuSbO6", "space_group": "Pc", "property": "Bader charges", "method": {"name": "r²SCAN, with Bader's analysis of the density", "program": "our DFT code", "known_error": "In our tests on over 100 crystals, our DFT code's and VASP's mean charges of an element differed by 0.01 e in the median, and by about 0.3 e at most, in perchlorates, where our DFT code's match a calculation with all the electrons."}, "notes": ["A Bader charge is not an oxidation state: in a salt it's usually smaller, and in an alloy it also counts how the atoms share the space.", "Our own script averages the atoms' charges, and gives any maximum of the density on a bond between two like atoms of a non-metal or metalloid to those atoms.", "The values leave out spin–orbit coupling.", "The remaining notes are on the crystal's structure and ground state.", "r²SCAN puts Eu's filled 4f levels too high, which narrows the gap of a compound of divalent Eu or closes it, and its volume can be 5% too small. It also binds trivalent Eu too weakly, by about 0.6 eV for each Eu atom beyond its usual error, in our test against measurement.", "Beside the open 4f shell of trivalent Ce, Eu or Yb, the gap in r²SCAN usually opens at the 4f levels, and was 4 to 8 times too narrow in our tests on five oxides.", "r²SCAN can choose the wrong magnetic order, or give one to a crystal that really has none."], "caution": "The crystal's structure or ground state is in some doubt; see the notes after the results.", "values": {"mean_charges_e": {"Ca": 1.59, "Eu": 2.09, "Sb": 3.04, "O": -1.38}, "mean_basin_volumes_Å3": {"Ca": 11.6, "Eu": 15.4, "Sb": 8.8, "O": 14.2}}, "structure": {"cell": {"a": 5.596, "b": 5.86, "c": 9.809, "beta": 124.36}, "sites": [["Ca", "2a", 0, 0.1974, 0], ["Ca", "2a", 0.2295, 0.2459, 0.7466], ["Eu", "2a", 0.4521, 0.3119, 0.4882], ["Sb", "2a", 0.7308, 0.2452, 0.2488], ["O", "2a", 0.0796, 0.0691, 0.3082], ["O", "2a", 0.3927, 0.4275, 0.199], ["O", "2a", 0.4948, 0.0403, 0.6754], ["O", "2a", 0.6222, 0.3112, 0.0212], ["O", "2a", 0.8315, 0.1875, 0.4767], ["O", "2a", 0.9878, 0.4786, 0.8253]], "relaxed_in": "r²SCAN", "starting_structure": "a guess, made by putting other elements into another crystal's structure, and relaxing or resizing it with learned potentials"}, "ground_state": {"method": "r²SCAN", "program": "our DFT code", "energy_above_hull_meV_per_atom": 2, "magnetic_order": "ferromagnetic", "kind_of_order_is_decided_in_this_method": false}, "notes_on_the_results": {"notes": ["The remaining notes are on the crystal's structure and ground state.", "Its Eu has a moment of about 6 μB, which marks it as trivalent, or nearly so. The real trivalent ion has no moment in its ground state, since its orbital moment, which is left out here, cancels its spin. r²SCAN also puts its one empty majority-spin 4f level at or just above the Fermi level, which closes any real gap or makes it far too narrow.", "The magnetic order is undecided, since the lowest states are too close to rank with confidence.", "The gap depends on the order: in r²SCAN and on the same k-points, another state, with opposed spins and no net moment, has a gap that is 0.08 eV wider."]}, "run_times": {"this_property": ["Our DFT code, r²SCAN single point with Bader charges (20 atoms, 160 k-points, spin-polarised): 12 min on 16 vCPUs (Intel Xeon)."]}}